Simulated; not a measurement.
{"formula": "Mg2Co2P", "space_group": "P4/mbm", "property": "magnetic ground state among collinear orders", "method": {"name": "r²SCAN", "program": "dft", "known_error": "On metals of V to Ni other than oxides and halides in our tests, it told rightly whether a magnet has a net moment or is an antiferromagnet in 82 of 96, made strong magnets' net moments 14% too large on average, and gave moments to 13 of 22 that have no magnetic order. Its competing phases and elements may have used any of our builds. Put on one zero, their energies agreed within 0.13 meV per atom in nine of ten, but about one magnetic run in fifty ended in another state."}, "notes": ["The moments are spins alone, and a site's is that within a sphere whose radius is about 0.4 of its atom's shortest bond.", "r²SCAN puts the magnetic metals Cr, Fe and Co too low in energy beside many of their compounds, so one that has been made can seem unstable, most of all where that element is among its competing phases.", "Plain r²SCAN's moments in the antiferromagnetic metals that we tested were about right where the measured ones are large, but 1 to 2 μB too high where those are about 2 μB or less. Plain r²SCAN also gives moments, small or large, to many metals that have no magnetic order."], "caution": "Some of these results are doubtful; see the notes after them.", "values": {"magnetic_order": "antiferromagnetic", "kind_of_order_is_decided_in_this_method": true, "net_moment_μB_per_formula_unit": 0.0, "site_moments_μB": {"Co": [1.14, -1.14], "P": [0.03, -0.03]}, "list_of_orders": [{"order": "the ground state's order (spins opposed in none of the Co–Co pairs at 2.37 Å, none at 3.10 Å and all at 4.21 Å)", "energy_meV_per_magnetic_atom": -15.3}, {"order": "parallel spins", "energy_meV_per_magnetic_atom": 0}, {"order": "spins opposed in none of the Co–Co pairs at 2.37 Å, half at 3.10 Å and all at 4.21 Å (0.5 to 0.9 μB on Co)", "energy_meV_per_magnetic_atom": 2.3}, {"order": "spins opposed in none of the Co–Co pairs at 2.37 Å, half at 3.10 Å and none at 4.21 Å (0.4 to 0.7 μB on Co)", "energy_meV_per_magnetic_atom": 15.7}, {"order": "spins opposed in all of the Co–Co pairs at 2.37 Å, half at 3.10 Å and all at 4.21 Å (0.6 μB on Co)", "energy_meV_per_magnetic_atom": 34}]}, "structure": {"cell": {"a": 5.761, "c": 4.198}, "sites": [["Mg", "4g", 0.1688, 0.6688, 0], ["Co", "4h", 0.3559, 0.8559, 0.5], ["P", "2b", 0, 0, 0.5]], "relaxed_in": "r²SCAN", "starting_structure": "a calculated one from the Alexandria database"}, "ground_state": {"method": "r²SCAN", "program": "dft", "energy_above_hull_meV_per_atom": 208}, "notes_on_the_results": {"notes": ["By their coarse meshes of k-points, the list's energies can be several meV off.", "Spins are parallel out to 3.13 Å, and opposed in all of the Co–Co pairs at 4.20 Å and in none at 4.42 Å. The spins form alternating (001) layers, 4.2 Å apart.", "This is the lowest state found from 12 collinear starts. The list's distances and energies, per Co, are from rougher runs with fewer k-points, on the structure relaxed from parallel spins. With the two compared states relaxed and with the full k-points, this state lies 20 meV per Co below parallel spins. The list leaves out further states, from +41 up."]}}